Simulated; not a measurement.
{"film": "amorphous In–Ga–Zn oxide (In:Ga:Zn = 5:1:6)", "defect": "two H in an oxygen vacancy", "method": "Plane-wave PAW DFT in VASP 6.6.1, with the potentials In_d, Ga_d_GW, Zn, O and H, at 450 eV, in a periodic amorphous cell of about 72 metal atoms, made self-consistent at the one k-point (¼, ¼, ¼). Each run begins with a rough one in PBEsol, which in a charged cell gives a BRMIX warning, as it starts from neutral atoms. Every run is a single point at a structure that r²SCAN relaxed in our DFT code, in a cell that a learned potential had quenched. A defect's structure is a minimum from a search about one site. It needn't be the lowest there, nor its charge the stable one. The cell has one defect for about 100 O, and a uniform background cancels any charge. Its O are matched to the perfect film's by the least movement, which also names any vacant site, and a distance from the defect is from the nearest of that site and its H. r²SCAN and LAK are meta-GGAs, and HSE06 is a screened hybrid. A shift is a core electron's binding energy, as XPS sees it, less its element's mean in the perfect cell. An initial-state shift has no hole, and is that of the depth of r²SCAN's 1s level, for the metals too. A shift with the hole comes from the cost in total energy of taking an electron from one atom's O 1s, In 3d, Ga 2p or Zn 2p shell and out of the cell, while the valence electrons relax, without spin, and the atoms and the other core electrons are held. That cost less the 1s level's depth is set against its mean over eight O, or two atoms of that metal, drawn at random from the perfect cell, and the difference is added to the initial-state shift. A defect's cell is aligned with the perfect one on the levels of the half of the atoms that lie furthest from the defect. The atoms described are any hydroxyl's O, the nearest metal to any H on metal and, where electrons are trapped, the nearby metal or pair of metals whose spheres gain most s electrons in r²SCAN. Beside an H, those must also match the metals that hold the electrons in our DFT code. If that leaves no O or no metal, the most changed one is added, which is that within 4 Å whose 1s level the defect moves most, up or down. In, Ga and Zn count as bonded to O within 2.65, 2.35 and 2.5 Å, and to H within 2.45, 2.2 and 2.25, and H to O within 1.3.", "film's_making": "The film is modelled by 7 cubic, periodic and stoichiometric cells of 162 atoms, with no surface and no hydrogen of their own. A learned potential cooled each from a melt, at 10 K/ps from 1,900 to 700 K, at no pressure. 1 more of this film's cells was dropped for beginning to crystallise. r²SCAN relaxed the cells to zero pressure, though a cube keeps a shear stress of about 1 GPa, and aged them: it put a vacancy (neutral, and +2) or a proton at each O, or a hydride beside each metal atom, relaxed, undid that and relaxed again, and kept any form that was over 0.04 eV lower with no O–O or metal–metal bond. A wider search can still find lower ones. A sputtered or ALD film isn't made so, and its structure may differ.", "known_errors": "An initial-state shift can have the wrong sign beside a defect: in our first 450 or so defects, r²SCAN's hole added 0.4 to 1.0 eV at a hydroxyl, and took 0.3 to 1.0 eV from a metal with trapped electrons, 0.2 ± 0.1 from a hydride's metal and 0.1 ± 0.2 from an O beside a vacancy. Beside a charged defect that was alone, with no free carriers, the shifts would be roughly 0.2 eV higher for each positive charge and lower for each negative one, which can be 100% of them, and that isn't added. The few drawn atoms leave the zero of the shifts with a hole unsure by about 0.04 eV, or 8% of a shift of 0.5 eV. In five defects' cells, a cutoff of 600 eV or four k-points moved r²SCAN's shifts by at most 0.01 eV, or 2% of their mean size. Between gases, such shifts were within about 5% of those of PySCF with all electrons, though each metal had only two or three gases. No larger cell was tried, and no second code has repeated a film.", "lab_check": "Against hydroxyls' measured O 1s shifts in eight crystalline hydroxides and oxyhydroxides, r²SCAN's were 14% (0.16 eV) off on average, mostly too small, which passes our bar of 25%. LAK's and HSE06's were 12% off. In amorphous InGaZnO₄, ZnGa₂O₄ and ZnAl₂O₄, seven separations of O 1s from a metal's line, less the same in that metal's own oxide, were 92% (0.23 eV) off in r²SCAN, which misses that bar, though the sources themselves scatter by 0.1 to 0.3 eV. The shifts of metal–metal bonds in GaSe and InSe had the right sign and were 33% too small, but are too few for a test. No shift at a vacancy or a hydride was checked.", "series": "XPS shifts: pairs of H in oxygen vacancies in amorphous In–Ga–Zn oxide (In:Ga:Zn = 5:1:6)", "cell": {"name": "cell 2, site 145", "atoms_with_no_defect": "In30 Ga6 Zn36 O90", "side_Å": 12.76, "film's_density_g/cm³": 6.14}, "charge": "0", "hydrogen_is": "two H on metals", "metals_about_the_vacant_site_in_the_perfect_film": "In3", "atoms_within_4_Å_of_the_defect_or_described_below,_by_their_numbers_in_this_cell,_xyz_in_Å": "the vacant site: -1.25 1.27 -0.13; H 161: 0.00 0.00 0.00; H 162: -2.02 1.43 0.05; In 3: -1.36 1.95 1.73; In 8: 0.62 0.51 -1.84; In 21: -0.68 -1.57 1.08; In 2: -3.08 0.19 -1.24; In 23: -2.01 3.38 -1.28; Zn 39: 1.93 0.95 1.12; O 85: 1.35 -1.20 1.84; O 141: -1.36 -0.01 -2.40; O 102: -1.63 3.94 0.68; O 118: -3.48 2.18 -2.04; O 103: -0.10 2.72 -2.10; O 149: 2.48 0.97 -0.79; O 151: 1.45 -1.52 -1.84; O 79: 0.68 2.39 1.60; O 115: -2.66 -1.36 0.22; O 122: -3.39 1.93 2.55; O 78: -4.78 0.53 0.07; O 119: -1.18 -0.07 2.68; Zn 44: -4.87 2.06 1.24; O 140: -0.64 -3.18 -0.29; Ga 31: 0.39 -3.01 -1.74; Zn 45: 3.34 -0.84 -1.04; Zn 41: -4.47 -1.22 0.97; O 156: -5.05 3.79 0.43; In 15: 0.69 -0.69 3.81; In 17: 0.32 4.50 1.57; In 7: -3.12 -0.04 3.58", "about_this_form": ["The film doesn't go back once this defect is undone, so its changes include a lasting rearrangement."], "atoms": [{"line": "O 1s of atom 85", "is": "the most changed O within 4 Å", "neighbours_(and_how_many_O_each_metal_has)": "In at 2.14 Å (5 O), In at 2.14 Å (5 O), In at 2.20 Å (5 O), Zn at 2.33 Å (4 O)", "from_the_defect_Å": 2.58, "in_the_perfect_film": "In at 2.14 Å (5 O), In at 2.16 Å (5 O), In at 2.22 Å (5 O), Zn at 2.25 Å (4 O)", "moved_from_there_Å": 0.35, "initial-state_shift_in_r²SCAN_eV": 0.29, "of_which_the_change_from_the_perfect_film_eV": -0.46, "shift_with_the_hole_eV": {"r²SCAN": 0.03, "LAK": 0.03, "HSE06": 0.07}}, {"line": "In 3d of atom 8", "is": "the nearest metal to an H on metal", "neighbours": "O at 2.13, 2.18, 2.19, 2.21 and 2.34 Å; H at 2.01 Å; nearest metal Zn at 3.12 Å", "from_the_defect_Å": 2.01, "in_the_perfect_film": "O at 2.10, 2.18, 2.19, 2.21 and 2.25 Å; nearest metal Zn at 3.13 Å", "moved_from_there_Å": 0.22, "initial-state_shift_in_r²SCAN_eV": 0.01, "of_which_the_change_from_the_perfect_film_eV": -0.18, "shift_with_the_hole_eV": {"r²SCAN": -0.17, "LAK": -0.17, "HSE06": -0.19}}, {"line": "In 3d of atom 3", "is": "the nearest metal to an H on metal", "neighbours": "O at 2.09, 2.18, 2.24, 2.26 and 2.33 Å; H at 1.87 Å; nearest metal In at 3.06 Å", "from_the_defect_Å": 1.87, "in_the_perfect_film": "O at 2.14, 2.14, 2.21, 2.21, 2.23 and 2.30 Å; nearest metal In at 3.08 Å", "moved_from_there_Å": 0.2, "initial-state_shift_in_r²SCAN_eV": 0.25, "of_which_the_change_from_the_perfect_film_eV": 0.3, "shift_with_the_hole_eV": {"r²SCAN": 0.08, "LAK": 0.09, "HSE06": 0.06}}], "other_atoms_within_4_Å": {"columns": "the atom (and its neighbours), its distance from the defect in Å, its initial-state shift in r²SCAN, and the change in that from the perfect film, in eV", "rows": ["In 21 (5 O and 1 H, was 5 O) 2.02 -0.17 -0.27", "In 2 (5 O and 1 H, was 6 O) 2.08 0.01 0.30", "In 23 (5 O and 1 H, was 5 O) 2.36 0.37 0.46", "Zn 39 (4 O) 2.42 0.08 -0.09", "O 141 (In2Zn) 2.61 -0.37 0.10", "O 102 (In4) 2.61 0.15 0.14", "O 118 (In2Ga) 2.65 0.00 0.26", "O 103 (In2GaZn) 2.70 0.63 -0.01", "O 149 (InZn3) 2.78 0.19 -0.31", "O 151 (InGaZn2) 2.79 -0.14 -0.15", "O 79 (In2Zn) 2.82 -0.23 -0.10", "O 115 (In2Zn2) 2.87 -0.09 -0.10", "O 122 (In2GaZn) 2.90 0.46 0.09", "O 78 (In2Zn2) 2.91 -0.18 0.03", "O 119 (In4) 2.93 0.49 -0.17", "Zn 44 (4 O) 3.16 -0.46 0.07", "O 140 (InGaZn) 3.25 -0.34 -0.18", "Ga 31 (4 O) 3.50 -0.27 -0.10", "Zn 45 (5 O, was 4 O) 3.60 0.06 -0.18", "Zn 41 (4 O) 3.73 0.01 -0.02", "O 156 (InZn2) 3.86 -0.30 0.09", "In 15 (5 O) 3.93 -0.08 -0.23", "In 17 (5 O) 3.98 -0.03 -0.07", "In 7 (5 O) 3.98 0.56 0.05"]}, "initial-state_shifts_in_r²SCAN_of_the_cell's_89_O": {"mean_change_from_the_perfect_film_of_the_14_within_4_Å_eV": -0.05, "greatest_eV": {"here": 0.65, "at_the_same_sites_in_the_perfect_film": 0.75}, "number_over_+0.8_eV": {"here": 0, "at_the_same_sites_in_the_perfect_film": 0}}, "mean_seconds_for_one_hole_on_16_vCPUs,_with_the_last_two_starting_from_r²SCAN's_orbitals": {"the start in PBEsol": 260, "r²SCAN": 419, "LAK": 529, "HSE06": 2692}, "run_times": ["r²SCAN ground state, with core levels and field gradients, in VASP, 2 runs (162 to 163 atoms): 480 to 599 s each on 16 vCPUs (AMD EPYC, Intel Xeon).", "single points with a core hole in r²SCAN, then LAK, then HSE06, in VASP, 3 runs (163 atoms): 3,730 to 4,157 s each on 16 vCPUs (AMD EPYC, Intel Xeon).", "LAK ground state, with core levels and field gradients, in VASP (163 atoms): 714 s on 16 vCPUs (AMD EPYC).", "HSE06 ground state, with core levels and field gradients, in VASP (163 atoms): 2,158 s on 16 vCPUs (AMD EPYC)."]}